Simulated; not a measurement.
{"formula": "C17H14O3S", "space_group": "P-1", "property": "electric field gradients and quadrupole couplings", "method": {"name": "r²SCAN+rVV10", "program": "dft", "known_error": "In our tests on 74 crystals, 83 quadrupole couplings of various elements lay typically 10% from the measured ones, and within 25% four times in five, though small ones can be far off."}, "notes": ["The gradients are for atoms at rest. Vzz is the tensor's principal value of largest size. A coupling is the size of eQVzz/h, for the isotope's tabulated quadrupole moment Q (Stone, IAEA, INDC(NDS)-0833, 2021). A site's number counts its element's sites in the structure's order.", "Our tests had no ²H. Where water or a CH₃, NH₃ or NH₄ group turns, a measured coupling is an average, and can be far smaller.", "The remaining notes are on the crystal's structure and ground state.", "In a crystal of molecules, the gap in r²SCAN+rVV10 was typically 35 to 45% narrower than by G₀W₀ in our tests."], "caution": "Some of these results are doubtful; see the notes after them.", "structure": {"cell": {"a": 8.663, "b": 9.281, "c": 9.649, "alpha": 69.52, "beta": 71.73, "gamma": 82.59}, "sites": [["C", "2i", 0.0226, 0.325, 0.2102], ["C", "2i", 0.0595, 0.2816, 0.4699], ["C", "2i", 0.0719, 0.3074, 0.0658], ["C", "2i", 0.1161, 0.2643, 0.313], ["C", "2i", 0.2039, 0.8365, 0.0778], ["C", "2i", 0.2169, 0.228, 0.0238], ["C", "2i", 0.2261, 0.9094, 0.9229], ["C", "2i", 0.2522, 0.6808, 0.1296], ["C", "2i", 0.2625, 0.187, 0.2667], ["C", "2i", 0.2959, 0.8351, 0.8117], ["C", "2i", 0.3139, 0.1675, 0.1228], ["C", "2i", 0.3196, 0.6028, 0.0266], ["C", "2i", 0.3144, 0.9083, 0.6525], ["C", "2i", 0.344, 0.677, 0.8663], ["C", "2i", 0.3805, 0.8291, 0.5503], ["C", "2i", 0.4136, 0.5999, 0.7573], ["C", "2i", 0.4321, 0.6744, 0.6027], ["H", "2i", -0.0001, 0.3555, 0.9858], ["H", "2i", 0.0037, 0.1752, 0.5568], ["H", "2i", 0.0318, 0.626, 0.5264], ["H", "2i", 0.0894, 0.612, 0.7565], ["H", "2i", 0.1596, 0.3046, 0.5048], ["H", "2i", 0.1467, 0.8977, 0.1585], ["H", "2i", 0.2335, 0.6226, 0.2523], ["H", "2i", 0.2755, 0.0275, 0.6126], ["H", "2i", 0.3392, 0.1439, 0.3431], ["H", "2i", 0.3536, 0.4822, 0.0672], ["H", "2i", 0.3954, 0.8847, 0.428], ["H", "2i", 0.4274, 0.1074, 0.0876], ["H", "2i", 0.4518, 0.4804, 0.7985], ["H", "2i", 0.4862, 0.6151, 0.5194], ["O", "2i", 0.1676, 0.0602, 0.8692], ["O", "2i", 0.2137, 0.3288, 0.7363], ["O", "2i", 0.4439, 0.1575, 0.805], ["S", "2i", 0.2754, 0.2031, 0.8429]], "relaxed_in": "r²SCAN+rVV10", "starting_structure": "a measured one from the Crystallography Open Database"}, "values": {"sites": {"C1": {"Vzz_1e21_V_per_m2": 2.9, "asymmetry": 0.01}, "C2": {"Vzz_1e21_V_per_m2": 0.75, "asymmetry": 0.67}, "C3": {"Vzz_1e21_V_per_m2": 3.23, "asymmetry": 0.23}, "C4": {"Vzz_1e21_V_per_m2": 3.55, "asymmetry": 0.2}, "C5": {"Vzz_1e21_V_per_m2": 2.62, "asymmetry": 0.07}, "C6": {"Vzz_1e21_V_per_m2": -2.18, "asymmetry": 0.41}, "C7": {"Vzz_1e21_V_per_m2": -3.65, "asymmetry": 0.95}, "C8": {"Vzz_1e21_V_per_m2": 2.82, "asymmetry": 0.25}, "C9": {"Vzz_1e21_V_per_m2": 2.69, "asymmetry": 0.08}, "C10": {"Vzz_1e21_V_per_m2": 2.45, "asymmetry": 0.21}, "C11": {"Vzz_1e21_V_per_m2": 3.26, "asymmetry": 0.26}, "C12": {"Vzz_1e21_V_per_m2": 2.85, "asymmetry": 0.23}, "C13": {"Vzz_1e21_V_per_m2": 2.76, "asymmetry": 0.3}, "C14": {"Vzz_1e21_V_per_m2": 2.74, "asymmetry": 0.19}, "C15": {"Vzz_1e21_V_per_m2": 3.25, "asymmetry": 0.11}, "C16": {"Vzz_1e21_V_per_m2": 2.88, "asymmetry": 0.29}, "C17": {"Vzz_1e21_V_per_m2": 3.07, "asymmetry": 0.14}, "H1": {"Vzz_1e21_V_per_m2": 2.81, "asymmetry": 0.05, "isotope": "2H", "quadrupole_coupling_size_MHz": 0.194, "highest_NQR_line_MHz": 0.148}, "H2": {"Vzz_1e21_V_per_m2": 2.78, "asymmetry": 0.03, "isotope": "2H", "quadrupole_coupling_size_MHz": 0.192, "highest_NQR_line_MHz": 0.145}, "H3": {"Vzz_1e21_V_per_m2": 2.8, "asymmetry": 0.04, "isotope": "2H", "quadrupole_coupling_size_MHz": 0.194, "highest_NQR_line_MHz": 0.147}, "H4": {"Vzz_1e21_V_per_m2": 2.8, "asymmetry": 0.07, "isotope": "2H", "quadrupole_coupling_size_MHz": 0.193, "highest_NQR_line_MHz": 0.148}, "H5": {"Vzz_1e21_V_per_m2": 2.75, "asymmetry": 0.02, "isotope": "2H", "quadrupole_coupling_size_MHz": 0.19, "highest_NQR_line_MHz": 0.144}, "H6": {"Vzz_1e21_V_per_m2": 2.91, "asymmetry": 0.07, "isotope": "2H", "quadrupole_coupling_size_MHz": 0.201, "highest_NQR_line_MHz": 0.155}, "H7": {"Vzz_1e21_V_per_m2": 2.9, "asymmetry": 0.06, "isotope": "2H", "quadrupole_coupling_size_MHz": 0.2, "highest_NQR_line_MHz": 0.154}, "H8": {"Vzz_1e21_V_per_m2": 2.9, "asymmetry": 0.07, "isotope": "2H", "quadrupole_coupling_size_MHz": 0.2, "highest_NQR_line_MHz": 0.153}, "H9": {"Vzz_1e21_V_per_m2": 2.85, "asymmetry": 0.07, "isotope": "2H", "quadrupole_coupling_size_MHz": 0.197, "highest_NQR_line_MHz": 0.151}, "H10": {"Vzz_1e21_V_per_m2": 2.85, "asymmetry": 0.06, "isotope": "2H", "quadrupole_coupling_size_MHz": 0.197, "highest_NQR_line_MHz": 0.151}, "H11": {"Vzz_1e21_V_per_m2": 2.85, "asymmetry": 0.05, "isotope": "2H", "quadrupole_coupling_size_MHz": 0.197, "highest_NQR_line_MHz": 0.151}, "H12": {"Vzz_1e21_V_per_m2": 2.81, "asymmetry": 0.06, "isotope": "2H", "quadrupole_coupling_size_MHz": 0.194, "highest_NQR_line_MHz": 0.149}, "H13": {"Vzz_1e21_V_per_m2": 2.86, "asymmetry": 0.06, "isotope": "2H", "quadrupole_coupling_size_MHz": 0.198, "highest_NQR_line_MHz": 0.151}, "H14": {"Vzz_1e21_V_per_m2": 2.9, "asymmetry": 0.06, "isotope": "2H", "quadrupole_coupling_size_MHz": 0.2, "highest_NQR_line_MHz": 0.153}, "O1": {"Vzz_1e21_V_per_m2": 17.0, "asymmetry": 0.88, "Vzz_axis": "at 33° to its shortest bond (to C)", "isotope": "17O", "quadrupole_coupling_size_MHz": 10.5, "highest_NQR_line_MHz": 2.83}, "O2": {"Vzz_1e21_V_per_m2": 11.5, "asymmetry": 0.11, "Vzz_axis": "towards a neighbouring S", "isotope": "17O", "quadrupole_coupling_size_MHz": 7.11, "highest_NQR_line_MHz": 2.13}, "O3": {"Vzz_1e21_V_per_m2": 11.2, "asymmetry": 0.17, "Vzz_axis": "towards a neighbouring S", "isotope": "17O", "quadrupole_coupling_size_MHz": 6.93, "highest_NQR_line_MHz": 2.07}, "S": {"Vzz_1e21_V_per_m2": 8.24, "asymmetry": 0.08, "isotope": "33S", "quadrupole_coupling_size_MHz": 13.8, "highest_NQR_line_MHz": 6.92}}}, "ground_state": {"method": "r²SCAN+rVV10", "program": "dft", "energy_above_hull_meV_per_atom": 199, "magnetic_order": "none"}, "notes_on_the_results": {"notes": ["By Löwdin's projections, O1's p orbital along the axis of Vzz holds 1.31 electrons, and the two across it 1.75 each on average; O2's p orbital along the axis of Vzz holds 1.46 electrons, and the two across it 1.74 each on average; O3's p orbital along the axis of Vzz holds 1.46 electrons, and the two across it 1.74 each on average. These counts move charge from anions to cations, so they compare only between sites with like neighbours, and to about 0.03 electron. In our tests such counts followed large changes of a gradient, but not always those of about 10%.", "Where the asymmetry is near 1, Vzz's sign and axis say little."]}, "run_times": {"this_property": ["r²SCAN+rVV10 single point with electric field gradients (70 atoms, 64 k-points): 44 s on 16 vCPUs (Intel Xeon).", "r²SCAN+rVV10 single point (70 atoms, 64 k-points): 36 s on 16 vCPUs (AMD EPYC).", "Together these used 21 vCPU-minutes."]}}